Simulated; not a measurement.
{"formula": "Na2Ga2SeS2", "space_group": "C2/m", "property": "effective masses", "method": {"name": "r²SCAN without spin–orbit coupling or phonons, as the bare bands' conductivity masses, averaged over each edge's carriers at 300 K", "program": "The DFT code and BoltzTraP2 26.3.1", "known_error": "In our tests against HSE06 with spin–orbit coupling, r²SCAN's mean masses were 8% off for the electrons of 12 semiconductors and 13% off for the holes of nine, which were mostly too light."}, "notes": ["A carrier's mass is the harmonic mean over directions.", "The distance to the next band is the least at one k-point, among the states within 0.1 eV of the edge.", "Coordinates of k are in the reciprocal axes of the conventional cell.", "The remaining notes are on the crystal's structure and ground state.", "The gap in r²SCAN is typically 20 to 30% too narrow, by our tests."], "structure": {"cell": {"a": 6.606, "b": 11.603, "c": 8.406, "beta": 104.55}, "sites": [["Na", "2a", 0, 0, 0], ["Na", "2d", 0, 0.5, 0.5], ["Na", "4g", 0, 0.3358, 0], ["Ga", "8j", 0.0469, 0.1748, 0.6481], ["Se", "4i", 0.249, 0, 0.7555], ["S", "8j", 0.2338, 0.1742, 0.2308]], "relaxed_in": "r²SCAN", "starting_structure": "a calculated one, made by putting other elements into a structure from the Materials Project or the Crystallography Open Database and relaxing it with the learned potential PET-OMat"}, "values": {"electron_mass_mₑ": 0.33, "electron_masses_by_direction_mₑ": {"at 5° from the normal to the bc plane": 0.27, "along b": 0.28, "at 5° from c": 0.55}, "electron_density_of_states_mass_mₑ": 0.33, "effective_density_of_conduction_states_at_300_K_per_cm3": 4.8e+18, "conduction_bottom_at": "zone-boundary point k = (0, 0, 0.5)", "distance_to_the_next_conduction_band_eV": 1.13, "hole_mass_mₑ": 0.79, "hole_masses_by_direction_mₑ": {"at 8° from the normal to the ab plane": 0.32, "along b": 2.4, "at 8° from a": 3.5}, "hole_density_of_states_mass_mₑ": 1.7, "effective_density_of_valence_states_at_300_K_per_cm3": 5.7e+19, "valence_top_at": "zone-boundary point k = (0, 0, 0.5)", "distance_to_the_next_valence_band_eV": 0.91}, "ground_state": {"method": "r²SCAN", "program": "dft", "energy_above_hull_meV_per_atom": 3, "magnetic_order": "none"}, "run_times": {"this_property": ["r²SCAN single point with band energies, 6 runs (14 atoms, 30 k-points): from 9 s (bands at 53 k-points) to 32 s (bands at 256 k-points) on 16 vCPUs (Intel Xeon), summing to 2.4 min.", "r²SCAN single point with band energies (14 atoms, 30 k-points, bands at 1 k-point): 12 s on 4 vCPUs (Intel Xeon).", "BoltzTraP2, band interpolation and Boltzmann transport (14 atoms, 2 bands, 798 irreducible k-points): 24 s on 4 vCPUs (Intel Xeon).", "Together these used 41 vCPU-minutes."]}}